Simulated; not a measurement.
{"formula": "FeRhIr2", "space_group": "I4/mmm", "property": "magnetocrystalline anisotropy and orbital moments", "method": {"name": "r²SCAN with spin–orbit coupling, in the projected form, by second variation, summed by tetrahedra", "program": "dft", "known_error": "On 20 ferromagnetic metals in our tests, given their measured structures and orders, it had the measured easy direction for 16 and the anisotropy constant within a factor of two for 10, but another order can reverse its sign. r²SCAN has no unique form for spins that can tilt. On 60 random magnets with small cells, in the DFT code but with smearing, older PAW data and coarser k-meshes, the spin–orbit part in its multicollinear form, which we trust less, differed from the projected form's by a median of 21%, and had the other sign for 6. In the projected form, second variation came within 10% of self-consistent runs for 56 of the 58 of those that had both."}, "notes": ["With so heavy an element, second variation can be a third off a self-consistent result.", "The anisotropy is for 0 K, and includes the dipolar energy. We haven't tested the orbital moments against measurements.", "The remaining notes are on the crystal's structure and ground state.", "r²SCAN puts the magnetic metals Cr, Fe and Co too low in energy beside many of their compounds, so one that has been made can seem unstable, most of all where that element is among its competing phases.", "r²SCAN can give a metal moments that are too large, or that the real one lacks, and can choose the wrong order."], "structure": {"cell": {"a": 3.807, "c": 7.54}, "sites": [["Fe", "2a", 0, 0, 0], ["Rh", "2b", 0, 0, 0.5], ["Ir", "4d", 0, 0.5, 0.25]], "relaxed_in": "r²SCAN", "starting_structure": "a calculated one from the Alexandria database"}, "values": {"anisotropy_constant_MJ_per_m3": -0.88, "anisotropy_energy_meV_per_magnetic_atom": -0.3, "easy_plane_at_right_angles_to": "c", "direction_is_clear_of_the_k_point_error": true, "field_that_turns_it_out_of_the_plane_T": 3.0, "spin_magnetisation_T": 0.73, "orbital_moments_μB": {"spins along c": {"Fe": 0.07, "Rh": 0.025, "Ir": 0.003}, "spins along a": {"Fe": 0.097, "Rh": 0.021, "Ir": -0.012}}}, "ground_state": {"method": "r²SCAN", "program": "dft", "energy_above_hull_meV_per_atom": 36, "magnetic_order": "ferromagnetic"}, "notes_on_the_results": {"notes": ["Spin–orbit coupling is added to the collinear state by second variation. In r²SCAN the spin moments within atomic spheres are Fe 3.20, Rh 0.09, Ir 0.14 μB.", "The spins lie in the plane at right angles to c. Along c they cost 0.302 meV per magnetic atom more, so K = −0.88 MJ/m³, to within about 0.23 from the k-points and how they are summed.", "In meV per magnetic atom, the energy along a less that along c is made of −0.45 from spin–orbit coupling in second variation with smearing, +0.16 from removing the smearing and −0.01 from the dipolar fields between the atoms (without a sample's shape). Half the change in each element's spin–orbit energy is Fe −0.72, Rh −0.73, Ir +0.53. That splits what two elements cause together equally between them, and would add up to the first part if second order were exact. Here the shares add up to −0.92, which is far from it, so they are at best a rough guide to which element causes the anisotropy.", "Orbital moments are means over a site's atoms, projected on orthogonalised (Löwdin) atomic orbitals, in second variation, and positive where parallel to the atom's spin.", "As a magnet it has no easy axis, and so no magnetic hardness.", "The dipolar part is summed over the spin density of the run without spin–orbit coupling. It leaves out each atom's field on itself, taking an atom to be all the points that lie nearest to it. With touching spheres as the atoms, it would be −0.010 meV per magnetic atom, in place of −0.009.", "In its projected form, r²SCAN sees the spin density only along the direction that is being tested, so a tilt of the spins away from that direction has no exchange field.", "By the DFT code's own check, second variation's spin–orbit part may be off even in sign, through terms of higher order in the coupling or too coarse a k-mesh.", "The finest k-mesh has 23,328 points. The directions' energies are summed on it by tetrahedra, which have no smearing but converge more slowly with the k-mesh. The density, the spin and orbital moments and the elements' shares have a Gaussian smearing of 0.1 eV. The PAW data and the cutoff, of 627 eV, are the defaults of the DFT code."]}, "run_times": {"this_property": ["r²SCAN single point (4 atoms, 864 k-points, spin-polarised): 11 s on 4 vCPUs (Intel Xeon).", "NumPy and SciPy, dipolar sum over the spin density: 1 s on 4 vCPUs (Intel Xeon).", "r²SCAN single point with force-theorem magnetic anisotropy, continued from the converged state, 2 runs (4 atoms, 864 k-points, spin-polarised): 97 s (6,912-point k-mesh for the non-self-consistent bands) and 3.2 min (23,328-point k-mesh for the non-self-consistent bands) on 4 vCPUs (Intel Xeon).", "Together these used 20 vCPU-minutes."]}}